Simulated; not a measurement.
{"material": "amorphous Si₈₆Mg₁₄ oxynitride with 66% N", "family": "silicate glasses and oxynitrides", "design": {"base": "Si", "second": "Mg", "second_percent": 14, "third": null, "third_percent": 0, "fourth": null, "fourth_percent": 0, "nitrogen": 66}, "nominal_atomic_percent": {"Mg": 5.84, "N": 38.48, "O": 19.82, "Si": 35.86}, "method": "One cell of this glass, which learned potentials quenched from the melt and DFT then relaxed. One cell's values scatter about the glass's. Springs kept the hot anions from pairing. So fast a quench leaves more disorder than a real glass has, and the composition may really crystallise or unmix. VASP then calculated the cells in r²SCAN+rVV10 at one k-point, without spin. A cell counts as relaxed if no force is over 0.15 eV/Å. A learned potential proposes how the ions follow a strain or a field, and directions in which it slides are pinned. That can leave one cell's modulus a fifth too high. The moduli are Voigt's averages, an upper bound. Neighbours are counted within 1.32 times the cation's usual distance to its three nearest anions, and their means are over the cations. The mean bond length averages each kind of bond's median. The formation energy is from the elements' crystals and molecules, whose runs had their own cutoff and k-meshes, with no correction. The electrons' responses are plain r²SCAN's. The spectrum is of independent electrons on a finer mesh, with the empty bands raised by HSE06's shift. Tauc's line is fitted where α is 30,000 to 200,000 per cm, and no gap is given where it ends well below the cells' lowest transitions. The index is at 633 nm, from ε∞ in a finite field, with that spectrum's dispersion.", "check_against_measurements": {"summary": "Against measurements on dense films and bulk glasses of oxides and oxynitrides, this method's mean error, and its root-mean-square error in a change, were: density 1% low and 5% (45 cases); Young's modulus 18% low and 21% (29 cases); index 1% high and 3% (34 cases); dielectric constant κ 3% low and 37% (76 cases); Tauc gap 13% low and 23% (31 cases, and 1 with no value). Over amorphous materials of all sorts, they were 1% high and 2% for 50 bond lengths, and 1% high and 13% for 53 coordination numbers. No formation energy or thermal conductivity was compared.", "properties": {"density": {"bar": "met", "least_change_taken_as_resolved": "12%"}, "Young's modulus": {"bar": "missed, with an error in a change of 21% (23% among films), against a bar of 11% and 64% for predicting no change", "least_change_taken_as_resolved": "26%"}, "refractive index": {"bar": "missed, with an error in a change of 4.1% among films, against a bar of 3.5% and 19% for predicting no change", "least_change_taken_as_resolved": "7%"}, "dielectric constant κ": {"bar": "missed, with an error in a change of 37% (45% among films), against a bar of 15% and 90% for predicting no change", "least_change_taken_as_resolved": "45%"}, "Tauc gap": {"bar": "missed, with an error in a change of 23%, against a bar of 9% and 39% for predicting no change", "least_change_taken_as_resolved": "26%"}, "mean bond length": {"bar": "missed, with an error in a change of 2.7% among films, against a bar of 2% and 22% for predicting no change", "least_change_taken_as_resolved": "4%"}, "mean coordination number": {"bar": "missed, with an error in a change of 13% (15% among films), against a bar of 10% and 69% for predicting no change", "least_change_taken_as_resolved": "17%"}}}, "atoms_in_the_cell": {"Mg": 6, "N": 38, "O": 19, "Si": 35}, "density_g_per_cm3": 2.809, "youngs_modulus_gpa": 183.383, "mean_coordination": 4.098, "mean_bond_length_angstrom": 1.784, "formation_energy_ev_per_atom": -1.646, "static_dielectric_constant": 7.564, "refractive_index": 1.848, "tauc_gap_ev": 5.008, "bulk_modulus_gpa": 120.485, "shear_modulus_gpa": 73.57, "electronic_dielectric_constant": 3.333, "hse06_gap_between_levels_at_gamma_ev": 4.089, "failures": [], "structure_from_the_learned_potential": {"cubic_cell_side_angstrom": 10.525, "positions_angstrom": {"Mg": [[6.565, 4.681, 0.848], [3.669, 0.824, 7.232], [1.578, 9.279, 6.697], [5.134, 3.796, 9.242], [9.308, 3.458, 0.778], [2.377, 3.322, 0.561]], "N": [[3.82, 4.717, 7.907], [3.736, 4.954, 0.202], [0.519, 7.583, 6.662], [8.412, 7.526, 8.282], [5.327, 5.328, 2.402], [0.544, 2.274, 1.196], [6.749, 5.449, 9.367], [3.577, 9.269, 7.306], [2.032, 5.459, 2.437], [5.126, 4.377, 5.551], [9.881, 1.569, 6.603], [2.247, 1.011, 3.164], [1.198, 3.145, 3.88], [0.839, 7.329, 0.738], [6.934, 3.018, 9.994], [0.086, 10.011, 1.008], [4.467, 7.07, 5.798], [7.479, 4.81, 4.385], [4.916, 1.73, 8.598], [1.446, 8.678, 3.005], [10.252, 0.594, 3.591], [1.361, 5.491, 9.208], [5.892, 9.163, 5.682], [7.096, 3.53, 7.307], [8.161, 0.17, 5.555], [7.55, 0.885, 8.316], [4.239, 2.387, 3.589], [6.192, 0.531, 0.469], [9.388, 4.066, 9.326], [1.319, 3.165, 7.988], [3.686, 1.767, 0.691], [3.189, 2.541, 5.925], [3.464, 7.482, 2.108], [5.767, 1.483, 5.903], [2.303, 5.204, 6.019], [6.809, 6.274, 6.662], [4.329, 10.139, 2.332], [3.053, 7.335, 9.261]], "O": [[8.836, 2.614, 4.316], [6.571, 7.279, 4.077], [8.745, 8.107, 0.421], [7.757, 6.364, 2.112], [0.313, 8.313, 9.18], [9.884, 4.467, 2.673], [4.094, 9.87, 9.782], [3.302, 9.242, 4.649], [0.305, 5.86, 4.494], [6.719, 8.762, 1.863], [0.273, 1.052, 9.215], [8.805, 1.318, 0.312], [9.241, 8.589, 2.903], [10.295, 5.058, 6.954], [5.629, 7.859, 8.627], [7.75, 3.566, 1.994], [6.585, 0.33, 3.413], [1.756, 0.599, 7.145], [9.756, 9.696, 7.489]], "Si": [[10.408, 1.001, 0.25], [2.543, 3.78, 6.992], [1.41, 7.121, 9.677], [6.938, 6.813, 8.366], [0.742, 6.032, 6.054], [3.221, 8.978, 2.996], [6.629, 5.877, 3.278], [6.018, 10.202, 1.987], [6.558, 0.099, 5.046], [3.732, 1.234, 2.303], [6.345, 1.916, 7.558], [9.769, 8.069, 7.685], [10.274, 8.537, 0.252], [8.097, 7.949, 1.901], [4.668, 0.861, 10.136], [9.362, 1.24, 4.951], [7.732, 4.098, 8.918], [4.17, 8.584, 8.771], [4.224, 8.743, 5.883], [3.998, 5.535, 6.243], [0.193, 4.474, 8.424], [0.814, 4.755, 3.415], [0.006, 9.614, 2.76], [0.655, 1.601, 7.704], [7.369, 1.39, 10.069], [8.469, 3.867, 3.392], [4.814, 2.746, 5.156], [0.769, 1.79, 2.824], [8.729, 0.382, 7.173], [3.139, 5.593, 9.259], [3.839, 5.777, 1.818], [1.76, 7.189, 2.146], [2.634, 2.309, 4.283], [6.177, 7.447, 5.617], [6.793, 4.692, 6.013]]}}, "structure_relaxed_by_dft": {"cubic_cell_side_angstrom": 10.513, "positions_angstrom": {"Mg": [[6.555, 4.666, 0.844], [3.669, 0.826, 7.21], [1.554, 9.28, 6.688], [5.113, 3.775, 9.25], [9.309, 3.469, 0.783], [2.357, 3.306, 0.565]], "N": [[3.816, 4.706, 7.897], [3.724, 4.932, 0.201], [0.518, 7.565, 6.656], [8.404, 7.546, 8.315], [5.316, 5.299, 2.398], [0.542, 2.276, 1.195], [6.738, 5.448, 9.357], [3.559, 9.258, 7.306], [2.033, 5.447, 2.427], [5.131, 4.378, 5.549], [9.861, 1.585, 6.609], [2.245, 1.018, 3.149], [1.196, 3.148, 3.88], [0.841, 7.32, 0.732], [6.916, 3.012, 9.979], [0.083, 9.999, 1.02], [4.469, 7.06, 5.822], [7.476, 4.805, 4.377], [4.903, 1.723, 8.581], [1.445, 8.665, 3.004], [10.239, 0.587, 3.598], [1.353, 5.499, 9.174], [5.883, 9.155, 5.68], [7.097, 3.526, 7.295], [8.151, 0.178, 5.549], [7.535, 0.879, 8.311], [4.244, 2.39, 3.576], [6.181, 0.534, 0.469], [9.373, 4.055, 9.318], [1.322, 3.159, 7.999], [3.676, 1.771, 0.686], [3.191, 2.544, 5.91], [3.463, 7.468, 2.107], [5.76, 1.479, 5.889], [2.294, 5.194, 6.009], [6.839, 6.278, 6.659], [4.326, 10.125, 2.323], [3.053, 7.324, 9.251]], "O": [[8.854, 2.619, 4.306], [6.546, 7.258, 4.073], [8.737, 8.09, 0.421], [7.742, 6.345, 2.104], [0.316, 8.325, 9.167], [9.873, 4.463, 2.656], [4.081, 9.856, 9.784], [3.303, 9.23, 4.644], [0.299, 5.871, 4.473], [6.708, 8.743, 1.857], [0.276, 1.028, 9.203], [8.798, 1.326, 0.309], [9.227, 8.563, 2.909], [10.279, 5.031, 6.93], [5.627, 7.864, 8.618], [7.738, 3.551, 1.989], [6.582, 0.328, 3.405], [1.757, 0.616, 7.106], [9.757, 9.688, 7.454]], "Si": [[10.4, 0.999, 0.255], [2.536, 3.769, 6.988], [1.41, 7.12, 9.655], [6.937, 6.818, 8.368], [0.734, 6.017, 6.038], [3.222, 8.967, 2.989], [6.614, 5.858, 3.272], [6.012, 10.185, 1.978], [6.551, 0.1, 5.039], [3.733, 1.235, 2.298], [6.337, 1.919, 7.548], [9.758, 8.063, 7.678], [10.261, 8.529, 0.255], [8.085, 7.928, 1.899], [4.655, 0.862, 10.122], [9.359, 1.244, 4.956], [7.717, 4.098, 8.908], [4.162, 8.575, 8.766], [4.213, 8.731, 5.886], [3.994, 5.52, 6.235], [0.185, 4.468, 8.415], [0.815, 4.751, 3.406], [0.004, 9.595, 2.773], [0.654, 1.6, 7.7], [7.36, 1.385, 10.057], [8.461, 3.863, 3.384], [4.817, 2.749, 5.143], [0.759, 1.791, 2.827], [8.716, 0.387, 7.169], [3.137, 5.58, 9.247], [3.835, 5.761, 1.811], [1.758, 7.178, 2.144], [2.636, 2.313, 4.27], [6.175, 7.44, 5.619], [6.8, 4.692, 6.009]]}}, "run_times": ["melt and quench on the learned potential PET-MAD-S 1.6 (with VASP's single points, to correct its pressure), 6 runs (98 to 103 atoms): 6,668 to 7,088 s each on 4 vCPUs (AMD EPYC).", "r²SCAN+rVV10 relaxation in VASP, 6 runs (98 to 103 atoms): 164 to 511 s each on 16 vCPUs (AMD EPYC, Intel Xeon).", "r²SCAN response to a field in VASP, 4 runs (98 to 101 atoms): 698 to 1,224 s each on 16 vCPUs (AMD EPYC, Intel Xeon).", "r²SCAN+rVV10 force constants in VASP, 4 runs (98 to 101 atoms): 431 to 629 s each on 16 vCPUs (AMD EPYC, Intel Xeon).", "r²SCAN+rVV10 elastic constants in VASP, 6 runs (98 to 103 atoms): 603 to 1,302 s each on 16 vCPUs (AMD EPYC).", "HSE06 levels in VASP, 4 runs (98 to 101 atoms): 104 to 166 s each on 16 vCPUs (AMD EPYC, Intel Xeon).", "r²SCAN optical spectrum in VASP, 4 runs (98 to 101 atoms): 480 to 856 s each on 16 vCPUs (AMD EPYC)."]}